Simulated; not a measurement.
{"formula": "HgCdO2", "space_group": "C2/m", "property": "point defect", "of": {"defect": "interstitial O"}, "method": {"name": "HSE06 supercell at one k-point, with the atoms relaxed from where r²SCAN left them after a search in PBEsol, and corrected for its size", "program": "VASP 6.6.1, with our DFT code for the band gap and the permittivities, and pydefect 0.10.1 for the correction", "known_error": "This sort of defect wasn't checked systematically, but donors' levels deeper than 0.1 eV were 0.3 eV from measured ones on average, and anion vacancies' 0.5 eV; those tests had no relaxation in the hybrid."}, "notes": ["Charges from +2 to −2 were calculated, in a supercell of 64 atoms whose images lie 10.5 Å apart. There, at one mean-value k-point, away from Γ, VASP relaxed 18 defect structures with PBEsol, and then, with r²SCAN, the best at each charge that the defect held. A relaxation stops, often at its first step in the second functional, once it is predicted to gain under 4 meV more in the first or 8 meV in the second, and that gain is counted. One that runs out of steps may have up to 50 meV left. The size correction (after Kumagai and Oba) uses a static permittivity of 7.7 to 10.9 by axis.", "Each charge's spin was chosen at a k-point that splits degenerate levels, and in PBEsol unless another came close there, so a higher one may be the true one. Only its likeliest places were calculated, so a lower one may have been missed. Only the nearest neighbours are listed, so longer bonds may be left out.", "The remaining notes are on the crystal's structure and ground state.", "The gap of an oxide of Zn, Cd, In or tetravalent Sn in r²SCAN is often half the real one."], "caution": "Some of these results are doubtful; see the notes after them.", "structure": {"cell": {"a": 6.036, "b": 3.473, "c": 6.241, "beta": 99.71}, "sites": [["Hg", "2a", 0, 0, 0], ["Cd", "2d", 0, 0.5, 0.5], ["O", "4i", 0.1336, 0, 0.3123]], "relaxed_in": "r²SCAN", "starting_structure": "a calculated one from the Materials Project"}, "values": {"host_band_gap_eV": 1.98, "stable_charges": [1, 0], "transition_levels": [{"charges": "+1/0", "above_valence_band_eV": 0.38, "below_conduction_band_eV": 1.6}], "capture_of_a_carrier": {"charge_before": 1, "captures": "electron", "zero_phonon_line_eV": 1.6, "relaxation_energy_eV": 0.8, "mean_phonon_energy_meV": 99, "huang_rhys_factor": null, "classical_barrier_to_nonradiative_capture_eV": 0.2, "emission_peak_if_radiative_eV": 0.8, "emission_width_at_300_K_eV": 0.68}}, "ground_state": {"method": "r²SCAN", "program": "our DFT code", "energy_above_hull_meV_per_atom": 0, "magnetic_order": "none"}, "notes_on_the_results": {"notes": ["The perfect crystal gains by a distortion that a defect or a carrier set off in the larger supercell, so it is probably unstable at 0 K, and these numbers are for the undistorted form.", "VASP then relaxed the perfect cell and four of the defect's structures in HSE06, on the same lattice. The perfect cell's atoms moved by up to 0.01 Å, which gained 0.06 eV, and the defect's structures were given the same moves beforehand. The valence-band top is the perfect cell's highest level, moved by r²SCAN's step from its k-point to the true top. The gap of 1.98 eV is HSE06's by our DFT code on r²SCAN's structure, plus the 0.05 eV by which relaxing widened it at the cell's k-point. These values leave out spin–orbit coupling, which widens the ground state's gap by 0.04 eV.", "With r²SCAN, VASP also ran the states that are stable or nearly so in a larger supercell, of 128 atoms whose images lie 13.9 Å apart, but at a charge of −2, a distortion arises there by which the perfect crystal itself gains 0.09 eV. In that cell the formation energy differs from the first cell's by roughly −0.6 eV at a charge of −2, 0.0 eV at a charge of 0, −0.3 eV at a charge of −1 and 0.0 eV at a charge of +1. That includes the effect of the cell's size, and where a state distorts the crystal, it is counted from the perfect crystal with that distortion. All these states keep the first cell's energies, which are less sure than usual, and the undistorted crystal is probably unstable at 0 K.", "As the Fermi level rises through the gap, the defect's charge goes from +1 to 0. (+1/0) lies 0.38 eV above the valence-band top and 1.60 eV below the conduction-band bottom. No negative state was found to be stable in the gap (though the crossing (0/−2) lies only 0.15 eV inside the conduction band).", "Counting from the valence-band top, the study from r²SCAN's energies, in HSE06's gap of 1.93 eV on r²SCAN's structure, has no level in the gap.", "At a charge of 0, it has 1 O at 1.49 Å, and one O atom has moved 0.9 Å away from it. At a charge of +1, with one unpaired electron and 85% of the atoms' spin on two O, it has 1 O at 1.32 Å.", "At a charge of −2 it can rearrange, but the best such structure that was found misses being stable by 0.30 eV where it comes nearest: it has 3 Hg at 2.20 to 2.25 Å, 1 Cd at 2.24 Å and 1 O at 2.67 Å.", "The defect's own relaxation in HSE06 gained 0.39 eV at +1, 0.03 eV at 0, 0.01 eV at −1 and 0.02 eV at −2.", "At a charge of +1 the defect can capture an electron from the conduction-band bottom, which frees 1.60 eV. The atoms then move, by 3.7 amu^½ Å in mass-weighted distance, and give 0.80 eV to phonons, so the emission peaks at 0.80 eV. Of that relaxation, 0.16 eV is the correction for the cell's size, mostly for the ions' polarisation beyond it. The motion and its forces are only those within the cell. By the forces that set off that motion, the phonons' mean energy is 99 meV, and so the Huang–Rhys factor is 8.1. That makes the band 0.66 eV wide at half its height in the cold, and 0.68 eV at 300 K. The two states' parabolas cross 0.20 eV up, which is the classical barrier to capture without light. Any error in HSE06's gap passes into these energies. Stiff modes rule the phonons' mean energy, and far softer ones the atoms' motion, so that Huang–Rhys factor can't be trusted. In our one test, HSE06 put the emission of C in GaN 0.6 eV too low."]}, "run_times": {"this_property": ["Our DFT code, r²SCAN single point (4 atoms, 147 k-points): 7 s on 4 vCPUs (AMD EPYC).", "Our DFT code, HSE06 single point (4 atoms, 256 k-points): 23 s on 16 vCPUs (AMD EPYC).", "Our DFT code, r²SCAN single point with band energies (4 atoms, 288 k-points, bands at 4 k-points): 6 s on 4 vCPUs (AMD EPYC).", "Our DFT code, r²SCAN DFPT Γ-point phonons, permittivity and Born charges with their ground state (4 atoms, 324 k-points, further k-points of its own for the field's response): 33 s on 16 vCPUs (Intel Xeon).", "pydefect, finite-size charge corrections, 22 runs: 2 to 4 s each on 4 vCPUs, summing to 53 s.", "Its runs, timed or not, include those on the perfect crystal, and the semilocal search for the defect's structures."]}}